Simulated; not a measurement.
{"material": "amorphous SiO₂/largely crystalline HfO₂ with an oxide layer of 50% Ga and 50% Ti", "family": "dipole layers between amorphous silica and largely crystalline hafnia", "design": {"dopant": "Ga", "codopant": "Ti", "share": 50}, "added_cations_1e14_per_cm2": {"Ga": 3.63, "Ti": 3.63}, "method": "Learned potentials made this structure. NEP89 quenched the two films, and PET-MAD relaxed them, and then, with every mass set to 25 u, melted the middle of the stack at 5000 K, held it at 3200 K for 4.5 ps, cooled it to 1400 K in 9 ps and then to 100 K, and relaxed it. r²SCAN at 500 eV (PAW, Γ point, dipole correction) then relaxed it for up to 12 steps, towards 0.12 eV/Å. Atoms tagged 0 stayed where the potentials put them, and those tagged 2 moved as one body. The undoped stacks' and crystalline oxides' values were calculated beforehand in the DFT code, with the same PAW files. A threshold shift is the vacuum step of a blank, which is the same stack with a layer of HfO₂, less this stack's.", "check_against_measurements": "This method missed its check: for six elements, differences between mean shifts were 0.32 V off, where 0.25 was allowed and predicting no change gives 0.44. That supports a large change's direction, and not its size. The other quantities are unchecked. No measured shift was compared for Ga. Measured with Ti alone, in other stacks: about +0.25 V for 1 nm of its oxide (Maeng et al., Applied Physics Letters 96, 082905, 2010).", "limits": "There is no silicon channel, gate metal or fixed charge, and the layer was put at the interface by hand. The potentials have no explicit long-range electrostatics. PET-MAD's energies favour large dipoles more than r²SCAN's do, so it probably exaggerates differences between layers. The slab's free faces can set its gap. The melt's height is fixed by an assumed volume for each oxide, which the added thickness mostly repeats.", "note": "This is one small glass. Its step scatters from glass to glass by 0.6 to 1.2 V, depending on the layer, so only the mean of many is a prediction. A state's shares are as the DFT code divides it among the atoms, and another division would give other shares.", "zero_of_the_shifts": "The blank only adds HfO₂ to HfO₂, which should shift nothing, yet its vacuum step lies 0.26 ± 0.05 V from that of the stack with no layer, for an unknown cause. So the zero of these shifts is unsure by about that much, and those from the blank were mostly more negative than the measured ones.", "threshold_shift_of_all_cells_V": {"mean": 0.102, "standard_error": 0.063, "cells": 127, "mean_from_the_stack_with_no_layer": 0.364}, "r2SCAN": {"vacuum_step_hafnia_less_silica_eV": -1.093, "slab_gap_eV": 3.184, "highest_filled_state_shares": {"Si": 0.01, "O": 0.95, "Hf": 0.02, "Ga": 0.01, "Ti": 0.0}, "lowest_empty_state_shares": {"Si": 0.02, "O": 0.22, "Hf": 0.0, "Ga": 0.0, "Ti": 0.76}, "threshold_shift_V": -0.82, "largest_force_left_eV_per_angstrom": 0.087, "dopants": {"Ga": {"effective_coordination_number": 4.08, "oxygen_bond_angstrom": 1.885, "share_of_its_oxygens_on_Si": 0.71, "share_of_its_oxygens_on_Hf": 0.36}, "Ti": {"effective_coordination_number": 4.09, "oxygen_bond_angstrom": 1.836, "share_of_its_oxygens_on_Si": 0.71, "share_of_its_oxygens_on_Hf": 0.35}}, "Si_O_Si_bridges": 35, "oxygens_on_one_Si": 26, "O_O_bonds": 0}, "structure_from_the_learned_potentials": {"cell_angstrom": [10.5, 10.5, 29.0], "elements": "Si Si O O O O Si Si O Si Si Si O O Si O O O O O Si Si Si O Si Si O O Si Si O Si O O O O O Si Si O O O O O O O O O O O Si O Si O O O Si O O O Si O O O O O O O O Si Si O O O O O O O O Hf Hf O Hf Hf O O Hf O O Hf Hf O O O Hf O O O O O O O Hf O O Hf Hf Hf Hf O O Hf Hf O O O Hf Hf O O O O O O Hf O O Hf Hf O O O O Hf O O Hf O O O Hf O Hf O O O Ga O O O O Ga O O O Ti Ti O O Ti O O Ga O Ga Ti", "tags": "0101000101110111110101010110000011101111000110111011010110100001100110101222221122222221122112121212111111122221122122211121221212122111112211111111111111111111111111", "positions_angstrom": [[0.085, 1.847, 6.378], [1.026, 8.088, 9.337], [5.733, 1.923, 9.04], [1.411, 8.937, 10.614], [9.48, 2.924, 5.747], [9.494, 8.159, 6.318], [8.336, 3.964, 6.374], [4.634, 8.341, 11.285], [6.788, 7.422, 6.088], [3.214, 3.078, 11.339], [6.916, 1.86, 10.221], [4.667, 0.959, 15.344], [6.843, 3.628, 5.799], [3.677, 7.369, 12.161], [2.5, 7.724, 13.257], [4.745, 2.907, 11.901], [1.314, 6.63, 12.94], [7.327, 6.141, 12.774], [8.656, 5.58, 6.269], [5.782, 7.266, 14.475], [0.212, 9.227, 6.669], [10.432, 0.104, 13.627], [4.4, 2.756, 8.645], [9.746, 4.52, 12.491], [8.275, 7.118, 6.75], [8.802, 6.953, 9.788], [4.037, 9.854, 11.234], [4.267, 8.167, 5.307], [3.259, 9.254, 6.057], [3.869, 7.798, 8.425], [1.657, 8.867, 5.946], [5.261, 3.991, 6.06], [2.913, 7.591, 14.797], [8.348, 5.493, 10.292], [9.446, 6.91, 15.489], [4.216, 2.88, 5.435], [6.424, 0.955, 11.435], [1.404, 4.008, 16.468], [6.511, 5.879, 14.177], [3.495, 3.461, 9.787], [1.594, 2.156, 5.829], [10.28, 0.24, 6.182], [2.362, 7.375, 8.853], [4.779, 7.849, 9.751], [4.949, 1.059, 18.648], [8.092, 7.309, 8.37], [8.299, 1.578, 9.448], [1.122, 0.783, 14.515], [7.46, 3.29, 11.239], [3.715, 9.208, 7.627], [8.9, 4.25, 11.149], [8.409, 7.927, 11.01], [5.203, 6.975, 5.986], [5.59, 4.578, 13.882], [8.313, 3.641, 7.954], [7.59, 2.609, 16.694], [7.484, 7.735, 12.33], [0.012, 2.103, 7.98], [10.406, 6.959, 9.588], [4.516, 6.73, 7.425], [3.172, 1.799, 6.106], [5.078, 5.465, 5.36], [3.427, 1.845, 7.717], [2.263, 9.313, 13.071], [9.91, 3.476, 10.14], [3.462, 0.288, 5.549], [4.916, 3.97, 7.672], [6.084, 8.412, 11.944], [2.8, 1.511, 11.387], [9.313, 2.744, 8.848], [9.198, 8.362, 14.811], [0.502, 9.185, 8.287], [7.653, 2.564, 19.7], [4.248, 4.288, 21.881], [1.772, 2.532, 23.638], [4.581, 6.037, 23.692], [9.83, 2.53, 23.693], [1.772, 6.035, 23.639], [4.993, 3.966, 18.603], [7.079, 7.785, 19.574], [3.138, 9.534, 22.165], [7.021, 9.536, 23.637], [5.726, 7.783, 23.267], [0.474, 4.279, 23.268], [4.248, 0.785, 21.881], [1.72, 7.785, 21.68], [0.473, 7.781, 23.267], [5.068, 8.508, 17.026], [8.152, 9.518, 20.023], [0.476, 0.78, 23.268], [8.389, 9.533, 22.165], [4.475, 5.811, 16.377], [2.77, 2.676, 19.907], [9.5, 0.782, 21.88], [7.921, 0.885, 15.546], [6.971, 7.781, 21.68], [2.263, 0.736, 18.234], [1.772, 9.532, 23.638], [8.347, 7.659, 17.989], [7.022, 6.036, 23.64], [2.923, 7.712, 18.105], [0.332, 9.317, 19.505], [6.833, 4.496, 19.511], [4.811, 2.508, 16.08], [1.346, 4.584, 14.956], [1.578, 7.793, 19.616], [1.317, 4.477, 19.616], [3.137, 6.036, 22.166], [5.723, 0.783, 23.268], [4.58, 9.533, 23.692], [7.018, 2.532, 23.637], [4.027, 5.907, 18.292], [9.357, 9.575, 17.941], [9.831, 6.031, 23.69], [1.721, 4.284, 21.682], [2.07, 2.537, 16.521], [8.387, 2.53, 22.166], [8.388, 6.031, 22.165], [4.578, 2.537, 23.693], [7.244, 5.306, 15.561], [5.731, 6.329, 19.186], [10.483, 4.156, 17.204], [9.498, 4.279, 21.881], [7.636, 0.246, 17.724], [3.138, 2.536, 22.165], [6.97, 0.783, 21.681], [0.395, 6.19, 19.434], [5.723, 4.285, 23.269], [9.195, 2.7, 17.966], [6.968, 4.285, 21.682], [8.023, 6.038, 20.183], [1.721, 0.786, 21.68], [9.499, 7.782, 21.878], [3.967, 9.676, 18.257], [8.666, 9.414, 15.929], [4.214, 1.062, 13.811], [6.78, 0.561, 19.446], [9.963, 1.487, 16.489], [4.249, 7.785, 21.879], [9.83, 9.531, 23.692], [1.014, 0.875, 19.731], [2.924, 5.918, 20.071], [3.656, 2.454, 18.012], [2.924, 9.476, 20.074], [9.706, 0.876, 18.903], [0.15, 2.88, 19.622], [6.363, 3.532, 15.645], [5.643, 9.294, 19.464], [2.408, 4.58, 17.745], [6.073, 0.203, 15.41], [8.13, 4.701, 18.017], [4.69, 0.855, 12.098], [7.058, 2.481, 14.236], [8.994, 0.725, 13.89], [0.617, 9.621, 16.888], [4.479, 7.472, 15.708], [1.257, 0.678, 16.299], [3.544, 0.239, 16.3], [10.46, 9.004, 14.034], [1.94, 10.293, 11.629], [0.308, 0.402, 12.073], [8.072, 8.404, 13.637], [6.297, 3.224, 12.807], [2.202, 4.045, 12.127], [8.504, 6.113, 16.857], [0.97, 4.898, 13.183]]}, "structure_after_r2SCAN": {"cell_angstrom": [10.5, 10.5, 29.0], "elements": "Si Si O O O O Si Si O Si Si Si O O Si O O O O O Si Si Si O Si Si O O Si Si O Si O O O O O Si Si O O O O O O O O O O O Si O Si O O O Si O O O Si O O O O O O O O Si Si O O O O O O O O Hf Hf O Hf Hf O O Hf O O Hf Hf O O O Hf O O O O O O O Hf O O Hf Hf Hf Hf O O Hf Hf O O O Hf Hf O O O O O O Hf O O Hf Hf O O O O Hf O O Hf O O O Hf O Hf O O O Ga O O O O Ga O O O Ti Ti O O Ti O O Ga O Ga Ti", "tags": "0101000101110111110101010110000011101111000110111011010110100001100110101222221122222221122112121212111111122221122122211121221212122111112211111111111111111111111111", "positions_angstrom": [[0.085, 1.847, 6.378], [1.038, 8.11, 9.355], [5.733, 1.923, 9.04], [1.408, 8.995, 10.616], [9.48, 2.924, 5.747], [9.494, 8.159, 6.318], [8.336, 3.964, 6.374], [4.623, 8.406, 11.296], [6.788, 7.422, 6.088], [3.194, 3.128, 11.346], [6.899, 1.885, 10.249], [4.529, 1.192, 15.414], [6.843, 3.628, 5.799], [3.665, 7.425, 12.168], [2.471, 7.765, 13.245], [4.715, 2.999, 11.939], [1.265, 6.701, 12.886], [7.426, 6.326, 12.876], [8.656, 5.58, 6.269], [5.828, 7.482, 14.554], [0.212, 9.227, 6.669], [10.39, 0.306, 13.729], [4.4, 2.756, 8.645], [9.725, 4.555, 12.491], [8.275, 7.118, 6.75], [8.804, 6.997, 9.8], [4.026, 9.913, 11.323], [4.267, 8.167, 5.307], [3.259, 9.254, 6.057], [3.869, 7.798, 8.425], [1.657, 8.867, 5.946], [5.261, 3.991, 6.06], [2.879, 7.599, 14.78], [8.334, 5.549, 10.326], [9.25, 7.168, 15.579], [4.216, 2.88, 5.435], [6.381, 0.993, 11.454], [1.207, 4.277, 16.522], [6.519, 6.08, 14.217], [3.492, 3.47, 9.784], [1.594, 2.156, 5.829], [10.28, 0.24, 6.182], [2.362, 7.375, 8.853], [4.755, 7.91, 9.76], [4.738, 1.343, 18.734], [8.092, 7.309, 8.37], [8.293, 1.602, 9.485], [1.072, 1.004, 14.613], [7.437, 3.344, 11.245], [3.715, 9.208, 7.627], [8.887, 4.281, 11.139], [8.432, 8.013, 10.997], [5.203, 6.975, 5.986], [5.545, 4.837, 13.833], [8.313, 3.641, 7.954], [7.43, 2.844, 16.744], [7.524, 7.889, 12.339], [0.012, 2.103, 7.98], [10.41, 6.984, 9.609], [4.516, 6.73, 7.425], [3.172, 1.799, 6.106], [5.078, 5.465, 5.36], [3.427, 1.845, 7.717], [2.19, 9.351, 13.106], [9.898, 3.516, 10.126], [3.462, 0.288, 5.549], [4.916, 3.97, 7.672], [6.086, 8.447, 11.923], [2.796, 1.56, 11.416], [9.313, 2.744, 8.848], [9.073, 8.618, 14.886], [0.502, 9.185, 8.287], [7.426, 2.846, 19.8], [3.962, 4.588, 21.97], [1.485, 2.833, 23.728], [4.294, 6.338, 23.782], [9.544, 2.831, 23.782], [1.486, 6.335, 23.728], [4.749, 4.254, 18.701], [6.849, 8.061, 19.656], [2.852, 9.835, 22.255], [6.734, 9.836, 23.726], [5.439, 8.084, 23.356], [0.188, 4.58, 23.357], [3.962, 1.086, 21.971], [1.434, 8.086, 21.769], [0.187, 8.081, 23.356], [4.826, 8.73, 17.08], [7.902, 9.805, 20.106], [0.19, 1.081, 23.357], [8.102, 9.834, 22.254], [4.426, 6.042, 16.483], [2.536, 2.966, 19.969], [9.214, 1.082, 21.97], [7.796, 1.136, 15.58], [6.684, 8.081, 21.769], [2.049, 1.014, 18.297], [1.485, 9.833, 23.728], [8.121, 7.927, 18.062], [6.736, 6.336, 23.729], [2.698, 8.0, 18.222], [0.083, 9.589, 19.597], [6.591, 4.778, 19.595], [4.65, 2.762, 16.1], [1.206, 4.776, 14.973], [1.335, 8.072, 19.703], [1.11, 4.76, 19.686], [2.851, 6.337, 22.255], [5.437, 1.084, 23.357], [4.294, 9.834, 23.781], [6.732, 2.833, 23.726], [3.805, 6.219, 18.356], [9.141, 9.85, 18.027], [9.545, 6.332, 23.779], [1.434, 4.584, 21.772], [1.887, 2.817, 16.618], [8.101, 2.831, 22.256], [8.102, 6.332, 22.254], [4.292, 2.838, 23.783], [7.164, 5.464, 15.612], [5.496, 6.611, 19.278], [10.261, 4.418, 17.213], [9.212, 4.58, 21.971], [7.447, 0.537, 17.799], [2.852, 2.836, 22.254], [6.684, 1.083, 21.77], [0.176, 6.464, 19.469], [5.437, 4.585, 23.358], [8.991, 2.965, 18.044], [6.682, 4.586, 21.772], [7.775, 6.328, 20.269], [1.434, 1.086, 21.77], [9.213, 8.083, 21.967], [3.755, 9.938, 18.327], [8.489, 9.668, 15.984], [4.099, 1.18, 13.864], [6.566, 0.852, 19.51], [9.799, 1.728, 16.577], [3.963, 8.086, 21.968], [9.544, 9.832, 23.781], [0.809, 1.143, 19.804], [2.69, 6.208, 20.154], [3.473, 2.73, 18.078], [2.658, 9.794, 20.153], [9.496, 1.15, 18.994], [-0.061, 3.17, 19.681], [6.221, 3.744, 15.672], [5.413, 9.571, 19.508], [2.181, 4.914, 17.778], [5.944, 0.448, 15.506], [7.912, 4.961, 18.119], [4.667, 0.936, 12.179], [6.927, 2.683, 14.262], [8.962, 0.973, 13.965], [0.428, 9.866, 16.991], [4.446, 7.655, 15.715], [1.073, 0.927, 16.413], [3.406, 0.526, 16.41], [10.4, 9.23, 14.203], [1.9, 10.354, 11.67], [0.3, 0.501, 12.161], [8.063, 8.681, 13.603], [6.241, 3.45, 12.806], [2.172, 4.101, 12.128], [8.351, 6.354, 16.957], [0.928, 4.971, 13.169]]}, "run_times": ["melt and quench of 2 cells with the learned potential PET-MAD, 64 runs (166 atoms): 3,446 to 5,649 s each on 4 vCPUs (AMD EPYC).", "r²SCAN relaxation, 128 runs (166 atoms): 92 to 744 s each on 16 vCPUs (AMD EPYC, Intel Xeon).", "HSE06 single point, 4 runs (166 atoms): 446 to 1,304 s each on 16 vCPUs (AMD EPYC, Intel Xeon)."]}